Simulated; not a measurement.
{"formula": "Ba6RhAgAu2", "space_group": "R3", "property": "Bader charges", "method": {"name": "r²SCAN, with Bader's analysis of the density", "program": "our DFT code", "known_error": "In our tests on over 100 crystals, our DFT code's and VASP's mean charges of an element differed by 0.01 e in the median, and by about 0.3 e at most, in perchlorates, where our DFT code's match a calculation with all the electrons."}, "notes": ["A Bader charge is not an oxidation state: in a salt it's usually smaller, and in an alloy it also counts how the atoms share the space.", "Our own script averages the atoms' charges, and gives any maximum of the density on a bond between two like atoms of a non-metal or metalloid to those atoms.", "Electrons between the atoms, as in an electride, count as an atom's unless the density has a maximum there.", "The values leave out spin–orbit coupling."], "values": {"mean_charges_e": {"Ba": 1.01, "Rh": -1.89, "Ag": -1.22, "Au": -1.47}, "mean_basin_volumes_Å3": {"Ba": 39.3, "Rh": 44.6, "Ag": 49.0, "Au": 48.5}}, "structure": {"cell": {"a": 8.056, "c": 22.748}, "sites": [["Ba", "9b", 0.0005, 0.3139, 0], ["Ba", "9b", 0.0263, 0.67, 0.8243], ["Rh", "3a", 0, 0, 0.0765], ["Ag", "3a", 0, 0, 0.5794], ["Au", "3a", 0, 0, 0.2531], ["Au", "3a", 0, 0, 0.744]], "relaxed_in": "r²SCAN", "starting_structure": "a calculated one from the Alexandria database"}, "ground_state": {"method": "r²SCAN", "program": "our DFT code", "energy_above_hull_meV_per_atom": 39, "magnetic_order": "none"}, "run_times": {"this_property": ["Our DFT code, r²SCAN single point with Bader charges (10 atoms, 6×6×6 k-mesh): 22 s on 16 vCPUs (AMD EPYC)."]}}